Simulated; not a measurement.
{"formula": "Ti6Sb2N", "space_group": "P-3m1", "property": "a calculation that gave no result", "of": {"calculation": "magnetocrystalline anisotropy", "settings": {"functional": "r2SCAN", "self-consistent": false}}, "method": {"name": "magnetocrystalline anisotropy, for the crystal as relaxed in r²SCAN", "program": "dft"}, "caution": "The crystal's structure or ground state is in some doubt; see the notes after the results.", "structure": {"cell": {"a": 5.873, "c": 4.814}, "sites": [["Ti", "6i", 0.1624, 0.8376, 0.2595], ["Sb", "2d", "1/3", "2/3", 0.752], ["N", "1a", 0, 0, 0]], "relaxed_in": "r²SCAN", "starting_structure": "a calculated one from the Alexandria database"}, "ground_state": {"method": "r²SCAN", "program": "dft", "energy_above_hull_meV_per_atom": 43, "magnetic_order": "ferromagnetic", "kind_of_order_is_decided_in_this_method": false}, "notes_on_the_results": {"notes": ["The anisotropy is not settled, since the spins' response to spin–orbit coupling could not be solved.", "The remaining notes are on the crystal's structure and ground state.", "The magnetic order is undecided, since the lowest states are too close to rank with confidence. DFT often gives a metal weak moments that the real one lacks, so this one's may not be real."]}, "run_times": {"this_calculation": ["r²SCAN single point with force-theorem magnetic anisotropy, stopped by an error (9 atoms, 384 k-points, spin-polarised): 35 s on 16 vCPUs (AMD EPYC)."]}}